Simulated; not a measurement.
{"formula": "BiCuOS", "space_group": "P4/nmm", "property": "Seebeck coefficient against doping and temperature", "of": {"carriers": "holes"}, "method": {"name": "Boltzmann equation at a constant relaxation time, on HSE06's bands with spin–orbit coupling, as our own script fitted them to its levels and r²SCAN's", "program": "The DFT code and BoltzTraP2 26.3.1", "known_error": "In our tests on 16 doped crystals with gaps under 1 eV in r²SCAN, it missed 66 measured coefficients by 20 μV/K in the median, and nine in ten by under 70. Our checks add no k-points between the lines that a note describes, so a value can occasionally be off by several times what they show, above all where many bands cross near an edge, as in a supercell."}, "notes": ["Each mass is that of one parabolic band with as many holes and the same conductivity or Seebeck coefficient. Those are of the holes alone, and count the undoped crystal's own among them.", "The values without an axis are for grains of all orientations side by side.", "While one sign of carrier conducts, the coefficient depends on how the relaxation time changes with energy, and not on its length. The second set of values has scattering in proportion to the density of states, which in doped crystals missed measurements by more, nearly always falling short, and sometimes had the wrong sign.", "Doping only moves the Fermi level in the static crystal's bands, which is crude at 10²¹ per cm³. Phonon drag and polarons are left out, and whether the crystal can be so doped or so heated isn't calculated.", "The remaining notes are on the crystal's structure and ground state.", "The ground state's two gaps alone don't show whether spin–orbit coupling has inverted the bands.", "r²SCAN puts Cu's and Ag's filled d levels too high, so such a compound's gap is typically 0.6 to 1.1 eV too narrow, and can close.", "With spin–orbit coupling a gap in r²SCAN is usually too narrow, unless the bands are inverted, so it needn't be nearer the real one than the gap without."], "caution": "Some of these results are doubtful; see the notes after them.", "values": {"net_doping_per_cm3": [1e+18, 1e+19, 1e+20, 1e+21], "seebeck_coefficient_microvolt_per_K": {"300 K": [635, 438, 247, 100], "600 K": [736, 538, 342, 158], "900 K": [342, 579, 388, 197]}, "seebeck_coefficient_with_scattering_by_density_of_states_microvolt_per_K": {"300 K": [566, 368, 178, 35], "600 K": [664, 477, 283, 120], "900 K": [-498, 396, 349, 173]}, "seebeck_coefficient_by_axis_microvolt_per_K": {"a": {"300 K": [637, 439, 248, 101], "600 K": [738, 540, 344, 161], "900 K": [364, 582, 391, 200]}, "c": {"300 K": [625, 427, 236, 87], "600 K": [716, 518, 321, 135], "900 K": [159, 544, 359, 163]}}, "conductivity_over_relaxation_time_1e18_per_ohm_m_s": {"300 K": [0.032, 0.32, 3.1, 23], "600 K": [0.022, 0.22, 2.2, 19], "900 K": [0.028, 0.18, 1.8, 16]}, "conductivity_over_relaxation_time_by_axis_1e18_per_ohm_m_s": {"a": {"300 K": [0.043, 0.43, 4.1, 31], "600 K": [0.03, 0.3, 3.0, 25], "900 K": [0.038, 0.25, 2.5, 22]}, "c": {"300 K": [0.01, 0.1, 0.98, 6.5], "600 K": [0.0064, 0.064, 0.62, 4.9], "900 K": [0.0088, 0.047, 0.45, 3.9]}}, "undoped_seebeck_coefficient_microvolt_per_K": {"600 K": -420, "900 K": -320}, "undoped_seebeck_coefficient_with_scattering_by_density_of_states_microvolt_per_K": {"600 K": -777, "900 K": -511}, "undoped_seebeck_coefficient_by_axis_microvolt_per_K": {"a": {"600 K": -388, "900 K": -307}, "c": {"600 K": -579, "900 K": -397}}, "undoped_conductivity_over_relaxation_time_1e18_per_ohm_m_s": {"600 K": 0.00074, "900 K": 0.032}, "undoped_conductivity_over_relaxation_time_by_axis_1e18_per_ohm_m_s": {"a": {"600 K": 0.00093, "900 K": 0.041}, "c": {"600 K": 0.00037, "900 K": 0.013}}, "undoped_carriers_of_each_sign_per_cm3": {"600 K": 7500000000000000.0, "900 K": 3.7e+17}, "fermi_level_below_the_valence_band_top_eV": {"300 K": [-0.13, -0.07, 0.0, 0.09], "600 K": [-0.32, -0.2, -0.08, 0.06], "900 K": [-0.53, -0.36, -0.18, 0.02]}, "conductivity_mass_in_electron_masses": {"300 K": [0.88, 0.88, 0.92, 1.2], "600 K": [1.3, 1.3, 1.3, 1.5], "900 K": [1.6, 1.6, 1.6, 1.7]}, "seebeck_mass_in_electron_masses": {"300 K": [3.0, 3.0, 3.1, 3.6], "600 K": [3.3, 3.3, 3.3, 3.3], "900 K": [3.2, 3.2, 3.2, 3.1]}, "highest_power_factor_over_relaxation_time_1e10_W_per_m_K2_s": {"300 K": 25, "600 K": 47, "900 K": 63}, "doping_at_that_power_factor_per_cm3": {"300 K": 5e+20, "600 K": 8e+20, "900 K": 1e+21}, "seebeck_coefficient_at_that_power_factor_microvolt_per_K": {"300 K": 138, "600 K": 173, "900 K": 197}, "gap_of_these_bands_eV": 0.97}, "structure": {"origin_choice": 2, "cell": {"a": 3.858, "c": 8.624}, "sites": [["Bi", "2c", 0.25, 0.25, 0.3525], ["Cu", "2a", 0.75, 0.25, 0], ["O", "2b", 0.75, 0.25, 0.5], ["S", "2c", 0.25, 0.25, 0.8353]], "relaxed_in": "r²SCAN", "starting_structure": "a calculated one, made by putting other elements into a structure from the Materials Project or the Crystallography Open Database and relaxing it with the learned potential PET-OMat"}, "ground_state": {"method": "r²SCAN", "program": "dft", "energy_above_hull_meV_per_atom": 0, "magnetic_order": "none"}, "notes_on_the_results": {"notes": ["The bands are r²SCAN's, corrected by a fit to HSE06's own levels at 46 k-points. Near the edges the fit misses a point that is left out of it by about 3 meV, on average.", "The bands have a gap of 0.97 eV, against a gap of 0.37 eV in r²SCAN with spin–orbit coupling. HSE06 was made self-consistent on a thin k-mesh, which can widen a narrow gap by about 0.05 eV.", "Within 0.3 eV of their top, the valence bands have maxima at a point near k = (0.17, 0.17, 0) (4 valleys), at Z (one valley, 0.10 eV lower) and at Z (one valley, 0.15 eV lower). Here k is in the reciprocal axes of the conventional cell. Valleys with a barrier of under 15 meV between them count as one. Where two bands cross, the interpolation can make the crossing look like a valley.", "The sums count the calculated bands' states within 1.2 eV of the band edges, with BoltzTraP2's limit on the Fermi function's argument (fd._FD_XMAX) set to 60. For the second set, our script finds the mean squared velocity at each energy in bins of 0.005 meV, on up to eight randomly shifted k-meshes.", "BoltzTraP2 interpolated the bands from 591 k-points that symmetry leaves distinct, and misses further points near the edges by about 1 meV. The crystal's lattice planes lie up to 8.6 Å apart, so each k-point near a band edge was put on a line of 12 across the zone, at right angles to those planes. As a check, the sums were repeated with lines of half as many, and with a Fourier series that is smoother from one line to the next, each time with other random shifts. That changes the given tables of Seebeck coefficients and conductivities by 1% or less, with a coefficient's size taken as at least 86 μV/K and at most 500.", "The undoped crystal's own electrons and holes change the coefficient by 10 μV/K or more up to 10¹⁸ per cm³ at 900 K, and the second set's often at heavier doping and lower temperature too. Those values hang on the gap, and on giving electrons and holes the same relaxation time.", "The undoped values hang on the gap, and the coefficient above all on the assumption that electrons and holes have the same relaxation time. At 600 K they hold only for a perfect crystal, since a real one's defects can outnumber so few carriers. At 300 K so few carriers cross the gap that they aren't given.", "The highest power factor is sought among the dopings of 10¹⁷ to 10²¹ per cm³ that give the coefficient the carriers' own sign, and leave the Fermi level within 0.5 eV of the gap. At 900 K it is still rising at one of those limits."]}, "run_times": {"this_property": ["r²SCAN+SOC single point with band energies, 3 runs (8 atoms, 144 k-points): from 17 s (bands at 40 k-points) to 29 s (bands at 152 k-points) on 16 vCPUs (Intel Xeon), summing to 65 s.", "r²SCAN+SOC single point with band energies, 3 runs (8 atoms, 144 k-points): from 16 s (bands at 1 k-point) to 22 s (bands at 10 k-points) on 4 vCPUs (Intel Xeon), summing to 56 s.", "Gaussian-process model of a hybrid's correction to the bands, 3 runs: 1 to 2 s each on 4 vCPUs (AMD EPYC), summing to 4 s.", "HSE06+SOC single point with band energies, 2 runs (8 atoms, 36 k-points, light settings): 33 s (bands at 20 k-points) and 45 s (bands at 16 k-points) on 16 vCPUs.", "r²SCAN+SOC single point with band energies, 3 runs (8 atoms, 144 k-points): from 34 s (bands at 113 k-points) to 37 s (bands at 112 k-points) on 16 vCPUs (Intel Xeon), summing to 1.8 min.", "BoltzTraP2, band interpolation and Boltzmann transport, 3 runs (8 atoms, 6 bands): from 14 s (591 irreducible k-points) to 15 s (437 irreducible k-points) on 4 vCPUs (AMD EPYC), summing to 44 s.", "BoltzTraP2, band interpolation and search for valleys (8 atoms, 6 bands, 259 irreducible k-points): 5 s on 4 vCPUs (AMD EPYC).", "Together these used 74 vCPU-minutes."]}}